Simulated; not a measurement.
{"formula": "Fe15Co", "space_group": "Pm-3m", "property": "magnetic moments under pressure", "method": {"name": "r²SCAN, from cells of slightly less and more volume with the shape and atoms relaxed, at 0 K", "program": "dft", "known_error": "In our tests of r²SCAN on three strongly magnetic metals, the net moment's fall with pressure was within 12% of the measured one in two of them, but three times too small in YFe₂, and in 29 crystals whose d ln m/d ln V was 1 or more, another meta-GGA found no magnetic order in half, and typically differed by a factor of two in the rest."}, "notes": ["The remaining notes are on the crystal's structure and ground state.", "r²SCAN puts the magnetic metals Cr, Fe and Co too low in energy beside many of their compounds, so one that has been made can seem unstable, most of all where that element is among its competing phases.", "r²SCAN can give a metal moments that are too large, or that the real one lacks, and can choose the wrong order."], "caution": "Some of these results are doubtful; see the notes after them.", "structure": {"cell": {"a": 5.709}, "sites": [["Fe", "1a", 0, 0, 0], ["Fe", "3c", 0, 0.5, 0.5], ["Fe", "3d", 0.5, 0, 0], ["Fe", "8g", 0.252, 0.252, 0.252], ["Co", "1b", 0.5, 0.5, 0.5]], "relaxed_in": "r²SCAN", "starting_structure": "a calculated one from the Materials Project"}, "values": {"log_moment_slope_with_log_volume": 0.36, "hydrostatic_bulk_modulus_GPa": 203}, "ground_state": {"method": "r²SCAN", "program": "dft", "energy_above_hull_meV_per_atom": 3, "magnetic_order": "ferromagnetic"}, "notes_on_the_results": {"notes": ["With 2% less and more volume (steps of 0.02 in ln V), and the shape and atoms relaxed, in the same magnetic order, the pressure changes by +4.21 and −3.91 GPa, which is a bulk modulus of 203 GPa.", "The integral of the spin density's size, which is 2.91 μB per atom, changes by −0.76% when squeezed and by +0.67% when stretched, so d ln m/d ln V is 0.36. The net moment changes by −0.163 and +0.128 μB per formula unit.", "Its elastic constants didn't settle whether the structure is mechanically stable, and these results are for it with its symmetry kept."]}, "run_times": {"this_property": ["r²SCAN relaxation in a fixed cell, 3 runs (16 atoms, 500 k-points, spin-polarised): from 17 s (1 step) to 25 s (3 steps) on 16 vCPUs (AMD EPYC), summing to 61 s."]}}